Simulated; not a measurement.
{"formula": "CaNi4As3", "space_group": "P4/mmm", "property": "relaxed structure and formation energy", "method": {"name": "r²SCAN", "program": "dft", "known_error": "On compounds other than oxides and halides in our tests, it missed measured formation enthalpies by 0.06 eV per atom and volumes by 1.6% on average. Its competing phases and elements may have used any of our builds. Put on one zero, their energies agreed within 0.13 meV per atom in nine of ten, but about one magnetic run in fifty ended in another state."}, "notes": ["A learned potential took the relaxation's first steps, and DFT finished it. No distortion of lower symmetry was looked for, except any that an order of spins or orbitals brings, so the crystal may be unstable against one.", "The hull is built from a list of measured and predicted phases of these elements, in the same method. Most of those were relaxed by a learned potential and then loosely by DFT, which in a few left the potential's cell as it was.", "In our tests the cohesive energies of 22 transition metals missed by 0.4 eV per atom on average, and a compound carries its elements' errors in proportion.", "The states at the Fermi level are averaged over about 0.1 eV.", "A label such as As1 counts that element's sites, in the structure's order.", "The formation energy is relative to fcc Ca, ferromagnetic fcc Ni and black As (not its usual form).", "Our list of phases has no other structure of this formula, so none was compared."], "structure": {"cell": {"a": 3.988, "c": 7.609}, "sites": [["Ca", "1a", 0, 0, 0], ["Ni", "4i", 0, 0.5, 0.3291], ["As", "1b", 0, 0, 0.5], ["As", "2h", 0.5, 0.5, 0.172]], "relaxed_in": "r²SCAN", "before_relaxation": {"source": "a calculated one from the Alexandria database", "space_group": "P4/mmm", "cell": {"a": 4.029, "c": 7.667}, "sites": [["Ca", "1a", 0, 0, 0], ["Ni", "4i", 0, 0.5, 0.3285], ["As", "1b", 0, 0, 0.5], ["As", "2h", 0.5, 0.5, 0.1711]]}}, "values": {"formation_energy_eV_per_atom": -0.52, "energy_above_hull_meV_per_atom": 48, "cohesive_energy_eV_per_atom": 4.18, "band_gap_eV": 0.0, "states_at_fermi_level_per_eV_per_atom": 0.7, "unenhanced_sommerfeld_coefficient_mJ_per_K2_per_mol_of_atoms": 1.66, "density_g_per_cm3": 6.85, "volume_Å3_per_atom": 15.13, "magnetic_order": "none", "dimensions_of_bonding": 3, "is_polar": false, "nearest_neighbours_Å": {"Ni–As": 2.32, "Ca–As": 3.11}, "neighbours": {"Ca": "8 As at 3.11 Å [2 more As at 3.80 Å]", "Ni": "4 As (2 at 2.32 and 2 at 2.38 Å) and 5 Ni (1 at 2.60 and 4 at 2.82 Å) [NiAs₄ tetrahedron, angles 106 to 118°]", "As1": "8 Ni at 2.38 Å", "As2": "4 Ni at 2.32 Å, 1 As at 2.62 Å and 4 Ca at 3.11 Å"}, "shortest_distances_of_other_pairs_Å": {"Ca–Ni": 3.2, "Ca–Ca": 3.99}, "lowest_mixture_of_other_formulas": [{"formula": "CaNi5As3", "space_group": "Cmcm", "share_of_atoms": 0.433, "formation_energy_eV_per_atom": -0.536, "structure_is_by_analogy": true}, {"formula": "CaNi2As2", "space_group": "I4/mmm", "share_of_atoms": 0.385, "formation_energy_eV_per_atom": -0.726, "structure_is_from": "the Materials Project"}, {"formula": "Ni11As8", "space_group": "P4_12_12", "share_of_atoms": 0.183, "formation_energy_eV_per_atom": -0.309, "structure_is_from": "the Materials Project"}], "energy_above_that_mixture_meV_per_atom": 48}, "notes_on_the_results": {"notes": ["Through its 8 As, Ca shares faces with 4 Ca, edges with 4 Ca and 8 Ni, and corners with 16 Ni. Through its 4 As, Ni shares edges with 2 Ca and 5 Ni, and corners with 4 Ca and 10 Ni (Ni–As–Ni 107 to 180°).", "The relaxed crystal is itself among the listed phases, one from Alexandria.", "No lower state came from starting with parallel or opposed spins."]}, "run_times": {"relaxation_and_ground_state": ["The learned potential PET-OMat, first guess at the structure, which DFT may not use (8 atoms): 7 s on 4 vCPUs (AMD EPYC).", "r²SCAN single point, 11 runs: from 6 s (8 atoms, 64 k-points, spin-polarised) to 37 s (8 atoms, 294 k-points, spin-polarised, light settings) on 4 vCPUs, summing to 2.8 min.", "r²SCAN single point (16 atoms, 147 k-points, spin-polarised, light settings): 11 s on 16 vCPUs (Intel Xeon).", "r²SCAN relaxation (8 atoms, 294 k-points, 5 steps): 20 s on 4 vCPUs (Intel Xeon Platinum 8124M).", "r²SCAN single point with band energies (8 atoms, 384 k-points, bands at 186 k-points): 9 s on 4 vCPUs (AMD EPYC).", "Together these used 17 vCPU-minutes."]}}